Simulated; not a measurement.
{"formula": "AgAuTe4", "space_group": "P2/c", "property": "the optical frequencies, with the atoms that move in each", "method": {"name": "lattice dynamics at Γ, starting from the crystal as relaxed in rVV10", "program": "VASP 6.6.1", "run_in": "rVV10", "as_run": ["VASP calculated the vibrations at Γ from displacements in rVV10, for the relaxed crystal."], "in_general": "The harmonic frequencies at the zone centre of the primitive cell are calculated in the ground state's own method and magnetic order, for a metal or an insulator. They leave out the longitudinal shift, anharmonicity and the rest of the zone, so they can't show that a crystal is stable. Against 15 or more crystals' measurements, r²SCAN's and HSE06's highest frequency was typically 2 or 3% off, more if soft. Our DFT code gives the force constants, or VASP the forces on displaced atoms, from which our own scripts take them. The scripts impose the crystal's symmetry and the acoustic sum rule, and find the modes."}, "notes": ["VASP calculated the vibrations at Γ from displacements in rVV10, for the relaxed crystal."], "structure": {"cell": {"a": 9.142, "b": 4.552, "c": 10.432, "beta": 124.23}, "sites": [["Ag", "2e", 0, 0.0144, 0.25], ["Au", "2b", 0.5, 0.5, 0], ["Te", "4g", 0.2019, 0.47, 0.2036], ["Te", "4g", 0.3073, 0.0905, 0.0461]], "relaxed_in": "rVV10", "starting_structure": "a measured one from the Crystallography Open Database"}, "values": {"lowest_optical_vibration_at_Γ_in_cm⁻¹": 44, "highest_vibration_at_Γ_without_the_longitudinal_shift_in_cm⁻¹": 155}, "notes_on_the_results": {"notes": ["Optical vibrations at Γ in cm⁻¹, each with the element that has the largest share of its kinetic energy: 44 (47% Au), 44 (89% Te), 45 (69% Ag), 47 (52% Te), 51 (70% Ag), 53 (50% Ag), 54 (43% Te), 55 (70% Te), 57 (94% Te), 58 (47% Te), 60 (56% Au), 68 (44% Te), 69 (62% Te), 82 (76% Te), 85 (79% Te), 89 (99% Te), 90 (62% Te), 93 (76% Te), 99 (96% Te), 105 (97% Te), 113 (99% Te), 117 (100% Te), 118 (99% Te), 128 (98% Te), 130 (79% Te), 134 (99% Te), 140 (53% Te), 141 (100% Te), 142 (55% Te), 146 (59% Ag), 150 (53% Te), 154 (51% Au), 155 (52% Au).", "Each element's frequency in cm⁻¹, if one of its atoms moved in every primitive cell, all in step, with the other atoms held, as a root mean square over sites and directions: Ag 85, Au 97 and Te 100. The root mean square of all the frequencies at Γ, with the three acoustic ones as zero, is 97 cm⁻¹."]}, "run_times": {"this_calculation": ["VASP, rVV10 forces in one displaced cell for Γ phonons, 18 runs (12 atoms, 270 k-points): 11 to 23 min each on 16 vCPUs, summing to 5.0 h."]}}